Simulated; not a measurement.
{"formula": "Ba3CaGe2O8", "space_group": "P-3m1", "property": "Seebeck coefficient against doping and temperature", "of": {"carriers": "holes"}, "method": {"name": "Boltzmann equation at a constant relaxation time, on HSE06's bands with spin–orbit coupling, as our own script fitted them to its levels and r²SCAN's", "program": "The DFT code and BoltzTraP2 26.3.1", "known_error": "In our only tests with gaps over 1 eV in r²SCAN, on three oxides and TiCoSb, whose gaps reach 2.2 eV, it fell short of all 14 measured coefficients, typically by a third."}, "notes": ["BoltzTraP2 interpolated the bands from 61 k-points that symmetry leaves distinct, and misses further points near the edges by about 2 meV.", "Each mass is that of one parabolic band with as many holes and the same conductivity or Seebeck coefficient.", "The values without an axis are for grains of all orientations side by side.", "While one sign of carrier conducts, the coefficient depends on how the relaxation time changes with energy, and not on its length. The second set of values has scattering in proportion to the density of states, which in doped crystals missed measurements by more, nearly always falling short, and sometimes had the wrong sign.", "Doping only moves the Fermi level in the static crystal's bands, which is crude at 10²¹ per cm³. Phonon drag and polarons are left out, and whether the crystal can be so doped or so heated isn't calculated.", "The remaining notes are on the crystal's structure and ground state.", "The gap in r²SCAN is typically 20 to 30% too narrow, by our tests."], "caution": "Some of these results are doubtful; see the notes after them.", "values": {"net_doping_per_cm3": [1e+18, 1e+19, 1e+20, 1e+21], "seebeck_coefficient_microvolt_per_K": {"300 K": [767, 569, 371, 178], "600 K": [851, 653, 455, 261], "900 K": [910, 711, 513, 318]}, "seebeck_coefficient_with_scattering_by_density_of_states_microvolt_per_K": {"300 K": [713, 515, 320, 146], "600 K": [814, 616, 418, 226], "900 K": [877, 679, 481, 287]}, "seebeck_coefficient_by_axis_microvolt_per_K": {"a": {"300 K": [748, 550, 353, 170], "600 K": [910, 712, 515, 327], "900 K": [970, 772, 574, 378]}, "c": {"300 K": [776, 578, 379, 182], "600 K": [818, 620, 421, 221], "900 K": [851, 652, 454, 255]}}, "conductivity_over_relaxation_time_1e18_per_ohm_m_s": {"300 K": [0.0041, 0.041, 0.41, 3.6], "600 K": [0.0029, 0.029, 0.29, 2.8], "900 K": [0.0025, 0.025, 0.25, 2.5]}, "conductivity_over_relaxation_time_by_axis_1e18_per_ohm_m_s": {"a": {"300 K": [0.0019, 0.019, 0.19, 1.5], "600 K": [0.0016, 0.016, 0.16, 1.6], "900 K": [0.0019, 0.019, 0.19, 1.9]}, "c": {"300 K": [0.0085, 0.085, 0.84, 7.9], "600 K": [0.0055, 0.055, 0.55, 5.1], "900 K": [0.0039, 0.039, 0.38, 3.6]}}, "fermi_level_below_the_valence_band_top_eV": {"300 K": [-0.17, -0.11, -0.05, 0.01], "600 K": [-0.4, -0.28, -0.16, -0.04], "900 K": [-0.65, -0.47, -0.29, -0.11]}, "conductivity_mass_in_electron_masses": {"300 K": [6.8, 6.9, 6.9, 7.7], "600 K": [9.7, 9.7, 9.7, 10], "900 K": [11, 11, 11, 11]}, "seebeck_mass_in_electron_masses": {"300 K": [8.3, 8.3, 8.3, 7.9], "600 K": [8.0, 8.0, 8.0, 8.0], "900 K": [8.4, 8.4, 8.4, 8.4]}, "highest_power_factor_over_relaxation_time_1e10_W_per_m_K2_s": {"300 K": 12, "600 K": 19, "900 K": 25}, "doping_at_that_power_factor_per_cm3": {"300 K": 1e+21, "600 K": 1e+21, "900 K": 1e+21}, "seebeck_coefficient_at_that_power_factor_microvolt_per_K": {"300 K": 182, "600 K": 261, "900 K": 318}, "gap_of_these_bands_eV": 5.99}, "structure": {"cell": {"a": 5.895, "c": 7.492}, "sites": [["Ba", "1a", 0, 0, 0], ["Ba", "2d", "1/3", "2/3", 0.3403], ["Ca", "1b", 0, 0, 0.5], ["Ge", "2d", "1/3", "2/3", 0.7861], ["O", "2d", "1/3", "2/3", 0.0158], ["O", "6i", 0.1744, 0.8256, 0.692]], "relaxed_in": "r²SCAN", "starting_structure": "a calculated one from the Alexandria database"}, "ground_state": {"method": "r²SCAN", "program": "dft", "energy_above_hull_meV_per_atom": 0, "magnetic_order": "none"}, "notes_on_the_results": {"notes": ["The holes are so heavy that they may hop rather than move in bands, which the calculation assumes.", "The bands are r²SCAN's, corrected by a fit to HSE06's own levels at 36 k-points. Near the edges the fit misses a point that is left out of it by about 2 meV, on average.", "The bands have a gap of 5.99 eV, against a gap of 5.05 eV in r²SCAN with spin–orbit coupling.", "Within 0.3 eV of their top, the valence bands have maxima at K (2 valleys), at Γ (one valley, 0.01 eV lower), at Γ (one valley, 0.04 eV lower), at M (3 valleys, 0.14 eV lower) and further off at other points. Valleys with a barrier of under 15 meV between them count as one.", "The highest power factor is sought among the dopings of 10¹⁷ to 10²¹ per cm³ that give the coefficient the carriers' own sign, and leave the Fermi level within 0.5 eV of the gap. At 600 and 900 K it is still rising at one of those limits."]}, "run_times": {"this_property": ["r²SCAN+SOC single point with band energies, 5 runs (14 atoms, 48 k-points): from 8 s (bands at 6 k-points) to 27 s (bands at 31 k-points) on 16 vCPUs, summing to 74 s.", "Gaussian-process model of a hybrid's correction to the bands, 3 runs: 1 to 2 s each on 4 vCPUs, summing to 5 s.", "HSE06+SOC single point with band energies, 2 runs (14 atoms, 18 k-points, light settings): 2.9 min (bands at 12 k-points) and 5.0 min (bands at 18 k-points) on 16 vCPUs (Intel Xeon).", "BoltzTraP2, band interpolation and Boltzmann transport (14 atoms, 16 bands, 61 irreducible k-points): 8 s on 4 vCPUs (AMD EPYC).", "BoltzTraP2, band interpolation and search for valleys (14 atoms, 16 bands, 61 irreducible k-points): 3 s on 4 vCPUs (AMD EPYC).", "Together these used 2.4 vCPU-hours."]}}